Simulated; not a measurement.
{"formula": "CaMg2", "space_group": "I4/mmm", "property": "orbital make-up of the electronic states", "method": {"name": "r²SCAN, with Löwdin's projections of the states", "program": "our DFT code", "known_error": "In our tests on 61 crystals, our DFT code and VASP agreed within 0.05 eV on a centre and 1 point on a share nine times in ten, but another choice of orbitals often changes a share by 10 to 60% of itself, and typically moves a centre by 0.1 eV, or by 0.3 for an early metal's d and 0.7 for a metal's p."}, "notes": ["Our DFT code projects the states on free atoms' orbitals, made orthogonal by Löwdin's method, and our own script averages over energy, so counts and shares are approximate.", "Densities of states are of both spins, and are converged to about 5%, except beside narrow peaks and in dips. Those at the Fermi level are averaged over about 0.1 eV, so beside a steep edge they take in its tail.", "The empty d shell of Ca is projected on for the shares, and not for the counts.", "The d shell of Ca is wide enough to take in part of the neighbours' states, so its weight at the Fermi level can be too high."], "caution": "Some of these results are doubtful; see the notes after them.", "structure": {"cell": {"a": 3.699, "c": 12.333}, "sites": [["Ca", "2a", 0, 0, 0], ["Mg", "4e", 0, 0, 0.3163]], "relaxed_in": "r²SCAN", "starting_structure": "a calculated one from the Materials Project"}, "values": {"states_at_the_fermi_level_per_eV_per_atom": 0.46, "mean_states_per_eV_per_atom_in_ranges_from_the_fermi_level": {"−1.5 to 0 eV": 0.53, "−0.3 to 0 eV": 0.48, "0 to 0.3 eV": 0.51, "0 to 1.5 eV": 0.66}, "shares_at_the_fermi_level_percent": {"Ca 3d": 44, "the rest": 56}, "states_at_the_fermi_level_per_eV_per_atom_of_its_element": {"Ca 3d": 0.61}}, "ground_state": {"method": "r²SCAN", "program": "our DFT code", "energy_above_hull_meV_per_atom": 75, "magnetic_order": "none"}, "notes_on_the_results": {"notes": ["This analysis names no shell of its elements.", "Within 1.5 eV of the Fermi level the density of states, per eV and atom and averaged over about 0.1 eV, is highest (1.23) at the upper end of that range. Within 1.5 eV of the Fermi level it is lowest (0.45) at the lower end of that range.", "The rest of the states lies in shells that aren't named, such as most elements' outer s, or in no orbital, as between the atoms. At the Fermi level it is so large that the named shells are a poor description. Most metals' empty p shells aren't projected on, so their neighbours' counts and shares take in part of that weight.", "The remaining notes are on the crystal's structure and ground state.", "The crystal's relaxation began in space group C2/m with 6 atoms in the primitive cell, and ended within 0.03 Å of the higher symmetry of space group I4/mmm.", "The crystal lies 75 meV per atom above another structure of this formula, a measured one (COD 4313238) in space group P6_3/mmc."]}, "run_times": {"this_property": ["Our DFT code, r²SCAN single point with density of states (3 atoms, 10×10×10 k-mesh, 19×19×19 k-mesh for the density of states): 14 s on 16 vCPUs (Intel Xeon)."]}}